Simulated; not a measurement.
{"formula": "LaFeZnAl2", "space_group": "P4/mmm", "property": "magnetic ordering temperature, exchange couplings and magnons", "method": {"name": "r²SCAN linear response, with a classical Monte Carlo", "program": "The DFT code and UppASD 6.0.2"}, "notes": ["The spins are turned slightly, with all the electrons free to relax, and the energy is mapped on E = −Σ J e·e over pairs of unit vectors, so a positive J favours parallel spins.", "The Curie–Weiss temperature is much rougher than an ordering temperature, and can have the wrong sign where couplings compete.", "A coupling's neighbours are the number of such pairs that an atom of its first site has, on average.", "The remaining notes are on the crystal's structure and ground state.", "r²SCAN puts the magnetic metals Cr, Fe and Co too low in energy beside many of their compounds, so one that has been made can seem unstable, most of all where that element is among its competing phases.", "r²SCAN can give a metal moments that are too large, or that the real one lacks, and can choose the wrong order."], "caution": "Some of these results are doubtful; see the notes after them.", "structure": {"cell": {"a": 4.593, "c": 4.697}, "sites": [["La", "1a", 0, 0, 0], ["Fe", "1d", 0.5, 0.5, 0.5], ["Zn", "1c", 0.5, 0.5, 0], ["Al", "2e", 0, 0.5, 0.5]], "relaxed_in": "r²SCAN", "starting_structure": "a calculated one from the Alexandria database"}, "values": {"neel_temperature_K": 592, "mean_field_temperature_K": 762, "curie_weiss_temperature_K": -439, "model_keeps_the_order": true, "magnon_bandwidth_meV": 328, "fastest_magnon_speed_km_per_s": 120, "mean_spins_with_what_they_induce_μB": {"Fe": 1.49}, "chief_couplings": [{"pair": "Fe–Fe", "distance_Å": 4.59, "neighbours": 4, "spins": "opposed", "J_meV": -26.1}, {"pair": "Fe–Fe", "distance_Å": 4.7, "neighbours": 2, "spins": "opposed", "J_meV": -21.2}, {"pair": "Fe–Fe", "distance_Å": 6.49, "neighbours": 4, "spins": "parallel", "J_meV": 2.1}, {"pair": "Fe–Fe", "distance_Å": 6.57, "neighbours": 8, "spins": "parallel", "J_meV": 6.7}, {"pair": "Fe–Fe", "distance_Å": 9.19, "neighbours": 4, "spins": "parallel", "J_meV": -2.4}, {"pair": "Fe–Fe", "distance_Å": 10.32, "neighbours": 8, "spins": "opposed", "J_meV": -1.6}]}, "ground_state": {"method": "r²SCAN", "program": "dft", "energy_above_hull_meV_per_atom": 160, "magnetic_order": "antiferromagnetic"}, "notes_on_the_results": {"notes": ["In this calculation it is a metal.", "All of one atom's couplings add up to: Fe +197 meV. In such a sum each counts as positive where it favours this order. The model fades them out between 12 and 24 Å, and each sum is of the faded ones, though the chief couplings are given whole. In the model, parallel spins lie 155 meV per spin above this order, with the structure held.", "In the model this order is stable against every small turn, so no spiral, canting or other order lies lower.", "The magnons are from linear spin-wave theory without anisotropy. The long waves' speed in the slowest direction couldn't be settled. The higher magnons would be broadened by the electrons' spin flips.", "The response is on a k-mesh of 432 points, with a smearing of 0.1 eV.", "A metal's distant couplings converge slowly. In our test on 142 metals of up to 16 atoms, by the force theorem, a k-mesh 1.5 times as fine, with the couplings faded out by 36 Å, changed the mean-field temperature by a median 1%. It changed those stiffnesses and magnon speeds that we would give as values by a median 3%, and one in ten by over 14%, and it reversed the order's stability against small turns in 9 of the metals."]}, "run_times": {"this_property": ["r²SCAN single point (10 atoms, 75 k-points, spin-polarised, light settings): 9 s on 4 vCPUs (Intel Xeon).", "r²SCAN single point with exchange couplings (10 atoms, 432 k-points, spin-polarised): 3.1 min on 8 vCPUs (Intel Xeon).", "UppASD, classical Heisenberg Monte Carlo temperature scan with the model's ground state and spin waves (2 spins and 602 couplings per cell, supercells of some thousands of spins): 5.9 min on 2 vCPUs (Intel Xeon).", "Together these used 37 vCPU-minutes."]}}